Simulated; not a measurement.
{"formula": "Pb7SnTe8", "space_group": "Fm-3m", "property": "core-level binding energy in X-ray photoemission", "of": {"line": "Pb 4f7/2"}, "method": {"name": "HSE06 without the valence electrons' spin–orbit coupling, with a core electron taken out of one atom in a supercell of 64 atoms, and the valence electrons relaxed (ΔSCF)", "program": "dft", "known_error": "In our tests without moments, this calculation in HSE06 put 15 measured lines of elements past Ti too low by 0.4 to 2.8 eV, so only differences between one element's crystals should be set against measurements."}, "notes": ["The hole leaves the supercell charged. The DFT code adds 0.06 eV for its periodic images, with the electrons' permittivity of 25.5 that it gives in r²SCAN.", "Counted from the valence band's top, an energy tells as much of that top as of the atom's charge, and a spectrum that is counted from the Fermi level would lie higher.", "If the valence band's top is mainly of the p states of Te, spin–orbit coupling would raise it, and the energy with it, by tenths of an eV.", "The sites of Pb are numbered as the structure lists them, and a value without a site is the mean over its atoms.", "The energies are the calculation's own, with no measured line to set their scale. In the supercell, the DFT code's search for a lower state of the electrons was off. Satellites, vibrations and surfaces are left out.", "The remaining notes are on the crystal's structure and ground state.", "Without spin–orbit coupling, the gap in r²SCAN+rVV10 of a compound of Pb, Bi or Po can be far wider than the real one, as it is in PbTe and Bi₂Te₃.", "With spin–orbit coupling a gap in r²SCAN+rVV10 is usually too narrow, so it needn't be nearer the real one than the gap without."], "structure": {"cell": {"a": 12.943}, "sites": [["Pb", "4a", 0, 0, 0], ["Pb", "24d", 0, 0.25, 0.25], ["Sn", "4b", 0.5, 0.5, 0.5], ["Te", "8c", 0.25, 0.25, 0.25], ["Te", "24e", 0.2527, 0, 0]], "relaxed_in": "r²SCAN+rVV10", "starting_structure": "an ordered model of a disordered alloy, made by putting other elements into a structure from the Materials Project or the Crystallography Open Database and relaxing it with the learned potential PET-OMat"}, "values": {"binding_energy_from_the_valence_band_top_eV": 136.18, "binding_energy_from_the_valence_band_top_by_site_eV": {"Pb1": 136.2, "Pb2": 136.18}, "counted_from": "the valence band's top"}, "ground_state": {"method": "r²SCAN+rVV10", "program": "dft", "energy_above_hull_meV_per_atom": 2, "magnetic_order": "none"}, "notes_on_the_results": {"notes": ["The same calculation in plain r²SCAN gives a mean of 137.47 eV. Part of that difference is the core's own, and alike in all of the element's crystals."]}, "run_times": {"this_property": ["HSE06 single point (16 atoms, 16 k-points): 21 s on 16 vCPUs (AMD EPYC).", "r²SCAN DFPT permittivity and Born charges with their ground state (16 atoms, 4×4×4 k-mesh, 7×7×7 k-mesh for the density and further k-points of its own for the field's response): 85 s on 16 vCPUs (AMD EPYC).", "pydefect, image-charge correction: 2 s on 4 vCPUs (Intel Xeon).", "HSE06 ΔSCF core-level binding energy from a ground state and a spin-polarised core-hole run, 2 runs (64 atoms, 4 k-points): 38 to 73 min each on 32 vCPUs (Intel Xeon).", "r²SCAN+rVV10 single point (16 atoms, 16 k-points): 11 s on 4 vCPUs (AMD EPYC).", "r²SCAN single point (16 atoms, 16 k-points): 10 s on 4 vCPUs (AMD EPYC).", "r²SCAN ΔSCF core-level binding energy from a ground state and a spin-polarised core-hole run, 2 runs (64 atoms, 4 k-points): 96 s to 2.6 min each on 16 vCPUs (AMD EPYC).", "Together these used 61 vCPU-hours."]}}